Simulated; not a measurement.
{"formula": "K3MnCl6", "space_group": "P2_1/c", "property": "electric field gradients and quadrupole couplings", "method": {"name": "r²SCAN+U+rVV10 (U = 1.7 eV on Mn)", "program": "dft", "known_error": "In our tests on 74 crystals, none a known magnet or with a U, 83 quadrupole couplings lay typically 10% from the measured ones, but small ones can be far off, and in four salts with nearly degenerate d orbitals Fe's Mössbauer splittings were mostly 1.6 to 3 times too large."}, "notes": ["The gradients are for atoms at rest. Vzz is the tensor's principal value of largest size. A coupling is the size of eQVzz/h, for the isotope's tabulated quadrupole moment Q (Stone, IAEA, INDC(NDS)-0833, 2021). A site's number counts its element's sites in the structure's order.", "The gradients are those of the magnetic state, whose order, uneven filling of the orbitals or slight distortion can give a site a gradient or an asymmetry that the structure's symmetry forbids. Where it makes a site's atoms differ, the largest is given. An NQR line leaves out the hyperfine field of that order, which would split it.", "The remaining notes are on the crystal's structure and ground state.", "In our tests on five chlorides and bromides, the gap in r²SCAN with a U was up to 1.5 eV too narrow.", "r²SCAN+U+rVV10 can choose the wrong magnetic order, or give one to a crystal that really has none."], "caution": "The crystal's structure or ground state is in some doubt; see the notes after the results.", "values": {"sites": {"K1": {"Vzz_1e21_V_per_m2": -1.91, "asymmetry": 0.65, "isotope": "39K", "quadrupole_coupling_size_MHz": 2.78, "highest_NQR_line_MHz": 1.48}, "K2": {"Vzz_1e21_V_per_m2": -0.89, "asymmetry": 0.78, "isotope": "39K", "quadrupole_coupling_size_MHz": 1.3, "highest_NQR_line_MHz": 0.714}, "Mn": {"Vzz_1e21_V_per_m2": -5.15, "asymmetry": 0.1, "isotope": "55Mn", "quadrupole_coupling_size_MHz": 41.1, "highest_NQR_line_MHz": 12.3}, "Cl1": {"Vzz_1e21_V_per_m2": 15.0, "asymmetry": 0.03, "Vzz_axis": "towards a neighbouring Mn", "isotope": "35Cl", "quadrupole_coupling_size_MHz": 29.6, "highest_NQR_line_MHz": 14.8}, "Cl2": {"Vzz_1e21_V_per_m2": 5.91, "asymmetry": 0.27, "Vzz_axis": "towards a neighbouring Mn", "isotope": "35Cl", "quadrupole_coupling_size_MHz": 11.7, "highest_NQR_line_MHz": 5.91}, "Cl3": {"Vzz_1e21_V_per_m2": 15.5, "asymmetry": 0.03, "Vzz_axis": "towards a neighbouring Mn", "isotope": "35Cl", "quadrupole_coupling_size_MHz": 30.7, "highest_NQR_line_MHz": 15.3}}}, "structure": {"cell": {"a": 6.978, "b": 7.792, "c": 12.128, "beta": 123.69}, "sites": [["K", "2a", 0, 0, 0], ["K", "4e", 0.2171, 0.0861, 0.7527], ["Mn", "2d", 0.5, 0, 0.5], ["Cl", "4e", 0.1779, 0.1562, 0.4565], ["Cl", "4e", 0.2696, 0.7173, 0.4321], ["Cl", "4e", 0.3959, 0.0402, 0.2844]], "relaxed_in": "r²SCAN+U+rVV10 (U = 1.7 eV on Mn)", "starting_structure": "a calculated one from the Alexandria database"}, "ground_state": {"method": "r²SCAN+U+rVV10", "program": "dft", "energy_above_hull_meV_per_atom": 31, "magnetic_order": "ferromagnetic", "kind_of_order_is_decided_in_this_method": false}, "notes_on_the_results": {"notes": ["By Löwdin's projections, Cl1's p orbital along the axis of Vzz holds 1.70 electrons, and the two across it 1.95 each on average; Cl2's p orbital along the axis of Vzz holds 1.86 electrons, and the two across it 1.95 each on average; Cl3's p orbital along the axis of Vzz holds 1.70 electrons, and the two across it 1.95 each on average. These counts move charge from anions to cations, so they compare only between sites with like neighbours, and to about 0.03 electron. In our tests such counts followed large changes of a gradient, but not always those of about 10%.", "The remaining notes are on the crystal's structure and ground state.", "Another structure of this formula, one built by analogy with a form of K₃ScCl₆, in space group P2_1/c too but with its atoms arranged differently, lies 29 meV per atom below the crystal.", "The magnetic order is undecided, since the lowest states are too close to rank with confidence.", "The gap depends on the order: in r²SCAN+U+rVV10 and on the same k-points, another state, with opposed spins and no net moment, has a gap that is 0.08 eV wider.", "The electrons with a U may settle in several states, and this is the lowest that a search found in this cell."]}, "run_times": {"this_property": ["r²SCAN+U+rVV10 single point with electric field gradients (20 atoms, 72 k-points, spin-polarised): 39 s on 16 vCPUs (AMD EPYC).", "r²SCAN+U+rVV10 single point (20 atoms, 72 k-points, spin-polarised): 63 s on 16 vCPUs (AMD EPYC).", "Together these used 27 vCPU-minutes."]}}